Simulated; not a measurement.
{"formula": "MgMnGa2", "space_group": "P4/mmm", "property": "magnetocrystalline anisotropy and orbital moments", "method": {"name": "r²SCAN with spin–orbit coupling, in the projected form, by second variation, summed by tetrahedra", "program": "dft", "known_error": "On 20 ferromagnetic metals in our tests, given their measured structures and orders, it had the measured easy direction for 16 and the anisotropy constant within a factor of two for 10, but another order can reverse its sign. r²SCAN has no unique form for spins that can tilt. On 60 random magnets with small cells, in the DFT code but with smearing, older PAW data and coarser k-meshes, the spin–orbit part in its multicollinear form, which we trust less, differed from the projected form's by a median of 21%, and had the other sign for 6. In the projected form, second variation came within 10% of self-consistent runs for 56 of the 58 of those that had both."}, "notes": ["The anisotropy is for 0 K, and includes the dipolar energy. We haven't tested the orbital moments against measurements.", "The remaining notes are on the crystal's structure and ground state.", "r²SCAN can give a metal moments that are too large, or that the real one lacks, and can choose the wrong order."], "caution": "The crystal's structure or ground state is in some doubt; see the notes after the results.", "values": {"anisotropy_constant_MJ_per_m3": -0.35, "anisotropy_energy_meV_per_magnetic_atom": -0.14, "easy_plane_at_right_angles_to": "c", "direction_is_clear_of_the_k_point_error": true, "orbital_moments_μB": {"spins along c": {"Mn": 0.015}, "spins along a": {"Mn": 0.011}}}, "structure": {"cell": {"a": 2.881, "c": 7.814}, "sites": [["Mg", "1a", 0, 0, 0], ["Mn", "1b", 0, 0, 0.5], ["Ga", "2h", 0.5, 0.5, 0.2716]], "relaxed_in": "r²SCAN", "starting_structure": "a calculated one from the Alexandria database"}, "ground_state": {"method": "r²SCAN", "program": "dft", "energy_above_hull_meV_per_atom": 66, "magnetic_order": "antiferromagnetic", "kind_of_order_is_decided_in_this_method": false}, "notes_on_the_results": {"notes": ["In the calculated order, spins are parallel out to 6.44 Å, and opposed in all of the Mn–Mn pairs at 7.81 Å and in none at 8.15 Å. The real crystal's pattern can be another.", "Spin–orbit coupling is added to the collinear state by second variation. In r²SCAN the spin moments within atomic spheres are Mn ±3.62, Ga ±0.06 μB.", "The spins lie in the plane at right angles to c. Along c they cost 0.143 meV per magnetic atom more, so K = −0.354 MJ/m³, to within about 0.015 from the k-points and how they are summed.", "In meV per magnetic atom, the energy along a less that along c is made of +0.045 from spin–orbit coupling in second variation with smearing, +0.006 from removing the smearing and −0.194 from the dipolar fields between the atoms (without a sample's shape). Half the change in each element's spin–orbit energy is Mg −0.001, Mn +0.095, Ga −0.051. That splits what two elements cause together equally between them, and would add up to the first part if second order were exact.", "Orbital moments are means over a site's atoms, projected on orthogonalised (Löwdin) atomic orbitals, in second variation, and positive where parallel to the atom's spin.", "The dipolar part is summed over the spin density of the run without spin–orbit coupling. It leaves out each atom's field on itself, taking an atom to be all the points that lie nearest to it. With touching spheres as the atoms, it would be −0.192 meV per magnetic atom, in place of −0.194.", "In its projected form, r²SCAN sees the spin density only along the direction that is being tested, so a tilt of the spins away from that direction has no exchange field.", "The finest k-mesh has 4,056 points. The directions' energies are summed on it by tetrahedra, which have no smearing but converge more slowly with the k-mesh. The density, the spin and orbital moments and the elements' shares have a Gaussian smearing of 0.1 eV. The PAW data and the cutoff, of 528 eV, are the defaults of the DFT code.", "The remaining notes are on the crystal's structure and ground state.", "The magnetic order is undecided, since the lowest states are too close to rank with confidence."]}, "run_times": {"this_property": ["r²SCAN single point (8 atoms, 507 k-points, spin-polarised): 12 s on 4 vCPUs (Intel Xeon).", "NumPy and SciPy, dipolar sum over the spin density: 2 s on 4 vCPUs (Intel Xeon).", "r²SCAN single point with force-theorem magnetic anisotropy, continued from the converged state (8 atoms, 507 k-points, 4,056-point k-mesh for the non-self-consistent bands, spin-polarised): 2.5 min on 4 vCPUs (Intel Xeon).", "Together these used 11 vCPU-minutes."]}}